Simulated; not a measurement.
{"material": "P6/mmm TaB₂(10-11) on P6₃/mmc NbSe₂(0001)", "family": "joints between two conductors", "design": {"substrate": "NbSe2", "film": "TaB2", "fit": 1}, "method": "One abrupt interface between two stoichiometric slabs in vacuum, at 0 K, with the film strained to the substrate. Indices are on the axes of each space group's standard setting. Each crystal was relaxed beforehand in r²SCAN+rVV10 in VASP. The learned potential PET-MAD ranked its faces and endings, and with D3 chose the arrangement, and but for magnetic metals and some other magnets set the film's thinning and inner displacements and each slab's far face, which DFT holds as they are. r²SCAN+rVV10 in our DFT code (PAW, 480 eV, dipole correction) relaxed up to 6 Å on each side of the interface, and the same atoms of each slab alone, for up to three pairs of endings. The values are those of the pair with the highest work of separation less the cost of its two cuts, which is the potential's less what the bare slabs gain in DFT.", "check_against_measurements": {"summary": "The works were compared with published values for 30 pairs. The 6 pairs of solid elements, whose values rest on estimated surface energies, were 0.27 J/m² off (root mean square), but the 24 of a metal on a carbide, nitride or boride, mostly measured as liquid drops and then raised by 28% (the median by which the solid metals' calculated surface energies exceed their liquids' measured surface tensions), were 1.3 J/m² too high on average, and their differences hardly beat predicting none (1.15 against 1.26 J/m²). The work functions of 41 faces, nearly all of elements, were 0.31 eV off, and 0.11 eV too low on average. Works between other compounds, and the distance, are unchecked. About a fifth of the library was added after this comparison: most of its magnets, ordered alloys and semimetals, every crystal of over 24 atoms, and those with Pr, Nd or a noble gas.", "properties": {"work of separation": {"bar": "missed, with an error in a change of 1.18 J/m², against a bar of 0.45 and 1.44 for predicting no change", "least_change_taken_as_resolved": "1.45 J/m²"}, "contact potential": {"bar": "missed, with an error in a change of 0.41 eV, against a bar of 0.30 and 0.82 for predicting no change", "least_change_taken_as_resolved": "0.45 eV"}}}, "warnings": ["Nothing tests how far the two crystals would react in time, or whether this interface could be grown. Other faces, endings or oxygen contents can give very different values."], "substrate": {"formula": "NbSe2", "space_group": "P6_3/mmc", "lattice_lengths_A": [3.467, 3.467, 12.687], "face": "(0001)", "cells_in_the_ending": 1, "outer_planes_before_relaxing": "Se, Nb at 1.7 Å", "on_the_relaxed_bare_face": "each element's outermost atom lies at a depth of 0.0 Å for Se and 1.7 Å for Nb", "bare_work_function_eV": 5.78}, "film": {"formula": "TaB2", "space_group": "P6/mmm", "lattice_lengths_A": [3.082, 3.082, 3.31], "face": "(10-11)", "cells_in_the_ending": 1, "outer_planes_before_relaxing": "B, Ta at 0.3 Å, B at 0.7 Å, B at 2.1 Å", "on_the_relaxed_bare_face": "each element's outermost atom lies at a depth of 0.0 Å for B and 0.4 Å for Ta", "note": "The lattice lengths are the unstrained crystal's, and the bare levels the strained film's.", "bare_work_function_eV": 4.52}, "fit": "4 cells of TaB₂(10-11) on 5 of NbSe₂(0001), with [1-210] along [1-100], in 52.0 Å² and 102 atoms; the film is strained by +1.9% and −2.6% in the plane and +0.5% along its normal", "values": {"work_of_separation_J_per_m2": 1.02, "shortest_distance_across_A": 2.21, "contact_potential_eV": -1.26}, "standard_errors": {}, "definitions": {"work_of_separation_J_per_m2": "The energy to part the interface into two relaxed slabs, with the film still strained.", "shortest_distance_across_A": "The shortest distance between an atom of the substrate and one of the film.", "contact_potential_eV": "The film's work function less the substrate's, on the bare faces that join."}, "search": ["the learned potential PET-MAD, with D3's dispersion, relaxed 32 placings, and has a work of separation of 1.31 J/m² for this one", "NbSe₂ ends, before relaxing and in one cell of its face, in Se, Nb at 1.7 Å", "TaB₂ ends, before relaxing and in one cell of its face, in B, Ta at 0.3 Å, B at 0.7 Å, B at 2.1 Å"], "other_endings": [], "bonding": "shortest distance across 2.21 Å (B–Se, the film's atom first); contacts within 1.17 times their covalent radii and 0.7 Å of both atoms' shortest: B–Se 1.9 per nm² at 2.21 Å, Ta–Se 5.8 per nm² at 2.80–2.83 Å", "structure": {"cell_A": [[0.0, 6.004, 0.0], [-8.666, -3.002, 0.0], [0.0, 0.0, 36.0]], "symbols": "Se Nb Se Se Nb Se Se Nb Se Se Nb Se Se Nb Se Se Nb Se Se Nb Se Se Nb Se Se Nb Se Se Nb Se B Ta B B Ta B B Ta B B Ta B B Ta B B Ta B B Ta B B Ta B B Ta B B Ta B B Ta B B Ta B B Ta B B Ta B B Ta B B Ta B B Ta B B Ta B B Ta B B Ta B B Ta B B Ta B B Ta B B Ta B", "substrate_atoms": 30, "positions_from_the_learned_potential_A": [[-6.94, 2.0, 6.55], [-6.94, 0.0, 8.22], [-6.94, 2.01, 9.87], [-5.28, 1.0, 12.79], [-6.97, -0.04, 14.48], [-5.22, 0.92, 16.07], [-3.48, 2.0, 6.55], [-3.47, 0.0, 8.22], [-3.47, 2.01, 9.87], [-1.75, 1.03, 12.77], [-3.5, 0.03, 14.38], [-1.87, 1.1, 16.13], [-5.21, -1.0, 6.55], [-5.21, 3.0, 8.22], [-5.21, -1.0, 9.87], [-3.5, 4.0, 12.78], [-5.17, 2.98, 14.48], [-3.39, 4.09, 16.1], [-0.01, 2.0, 6.55], [-0.01, 0.0, 8.22], [-0.01, 2.01, 9.87], [-6.94, -2.02, 12.85], [-0.06, 0.07, 14.48], [-6.93, -2.12, 16.18], [-1.74, 5.0, 6.55], [-1.74, 3.0, 8.22], [-1.74, 5.01, 9.87], [-8.66, 1.05, 12.84], [-1.75, 3.04, 14.42], [-0.04, 4.07, 16.1], [-5.06, 3.01, 29.45], [-6.85, -1.49, 29.04], [-4.4, -1.49, 29.06], [-3.29, 4.51, 27.39], [-5.14, 3.01, 27.05], [-2.7, 3.01, 26.71], [-5.88, -1.49, 25.32], [-3.43, 4.51, 24.97], [-5.32, 3.01, 24.63], [-4.18, 3.01, 23.24], [-6.08, -1.49, 22.89], [-3.62, 4.51, 22.55], [-6.81, 3.01, 21.15], [-4.35, 3.01, 20.84], [-6.22, -1.49, 20.46], [-5.08, -1.48, 18.93], [-6.96, 3.06, 18.77], [-4.48, 3.0, 18.49], [-5.06, 0.01, 29.45], [-6.85, 1.51, 29.04], [-4.4, 1.51, 29.06], [-3.29, 1.51, 27.39], [-5.14, 0.01, 27.05], [-2.7, 0.01, 26.71], [-5.88, 1.51, 25.32], [-3.43, 1.51, 24.97], [-5.32, 0.01, 24.63], [-4.18, 0.01, 23.24], [-6.08, 1.51, 22.88], [-3.62, 1.51, 22.54], [-6.81, 0.01, 21.14], [-4.35, 0.01, 20.83], [-6.23, 1.52, 20.46], [-5.09, 1.52, 18.98], [-6.96, 0.0, 18.81], [-4.48, 0.03, 18.44], [-0.72, 4.51, 29.45], [-2.52, 0.01, 29.04], [-0.07, 0.01, 29.06], [-7.62, 3.01, 27.39], [-0.8, 4.51, 27.05], [-7.03, 1.51, 26.71], [-1.54, 0.01, 25.32], [-7.76, 3.01, 24.97], [-0.99, 4.51, 24.63], [-8.52, 1.51, 23.24], [-1.75, 0.0, 22.88], [-7.96, 3.01, 22.54], [-2.48, 4.51, 21.14], [-0.02, 4.51, 20.81], [-1.89, -0.01, 20.43], [-0.74, -0.02, 18.9], [-2.69, 4.49, 18.75], [-0.17, 4.48, 18.27], [-0.72, 1.51, 29.45], [-2.52, 3.01, 29.04], [-0.07, 3.01, 29.06], [-7.62, 0.01, 27.39], [-0.8, 1.51, 27.05], [-7.03, -1.49, 26.71], [-1.54, 3.01, 25.32], [-7.76, 0.01, 24.97], [-0.99, 1.51, 24.63], [-8.52, -1.49, 23.24], [-1.75, 3.01, 22.88], [-7.96, 0.01, 22.54], [-2.47, 1.5, 21.14], [-0.03, 1.5, 20.83], [-1.89, 3.01, 20.44], [-0.76, 3.01, 18.94], [-2.6, 1.48, 18.77], [-0.14, 1.51, 18.52]], "relaxed_positions_A": [[-6.94, 2.0, 6.55], [-6.94, 0.0, 8.22], [-6.94, 2.01, 9.87], [-5.27, 1.02, 12.78], [-6.96, -0.02, 14.49], [-5.19, 0.96, 16.02], [-3.48, 2.0, 6.55], [-3.47, 0.0, 8.22], [-3.47, 2.01, 9.87], [-1.73, 1.05, 12.75], [-3.47, 0.05, 14.35], [-1.87, 1.1, 16.12], [-5.21, -1.0, 6.55], [-5.21, 3.0, 8.22], [-5.21, -1.0, 9.87], [-3.47, 4.02, 12.76], [-5.14, 3.01, 14.45], [-3.37, 4.12, 16.08], [-0.01, 2.0, 6.55], [-0.01, 0.0, 8.22], [-0.01, 2.01, 9.87], [-6.93, -2.0, 12.86], [-0.07, 0.1, 14.48], [-6.91, -2.12, 16.16], [-1.74, 5.0, 6.55], [-1.74, 3.0, 8.22], [-1.74, 5.01, 9.87], [-8.65, 1.06, 12.85], [-1.75, 3.03, 14.42], [-0.06, 4.09, 16.09], [-5.07, 3.01, 29.51], [-6.86, -1.5, 29.1], [-4.41, -1.5, 29.13], [-3.3, 4.51, 27.46], [-5.15, 3.01, 27.11], [-2.71, 3.0, 26.77], [-5.89, -1.5, 25.39], [-3.44, 4.51, 25.04], [-5.33, 3.0, 24.69], [-4.2, 3.0, 23.3], [-6.09, -1.5, 22.96], [-3.62, 4.5, 22.6], [-6.8, 3.0, 21.21], [-4.34, 2.99, 20.9], [-6.21, -1.5, 20.51], [-5.1, -1.49, 18.94], [-6.96, 3.04, 18.83], [-4.48, 2.99, 18.54], [-5.07, 0.0, 29.51], [-6.86, 1.51, 29.1], [-4.41, 1.51, 29.13], [-3.3, 1.5, 27.46], [-5.15, 0.0, 27.11], [-2.71, 0.0, 26.77], [-5.89, 1.5, 25.39], [-3.44, 1.5, 25.04], [-5.33, 0.0, 24.69], [-4.2, 0.0, 23.3], [-6.09, 1.5, 22.97], [-3.63, 1.5, 22.61], [-6.79, -0.0, 21.22], [-4.34, -0.01, 20.9], [-6.22, 1.5, 20.52], [-5.09, 1.51, 18.97], [-6.96, 0.01, 18.89], [-4.49, 0.01, 18.48], [-0.74, 4.51, 29.51], [-2.53, 0.0, 29.1], [-0.08, 0.01, 29.13], [-7.63, 3.01, 27.46], [-0.82, 4.51, 27.11], [-7.04, 1.5, 26.77], [-1.56, 0.0, 25.39], [-7.77, 3.0, 25.04], [-1.0, 4.51, 24.69], [-8.53, 1.5, 23.3], [-1.75, 0.0, 22.95], [-7.97, 3.0, 22.61], [-2.46, 4.5, 21.2], [-0.01, 4.5, 20.88], [-1.88, -0.02, 20.48], [-0.74, -0.03, 18.9], [-2.69, 4.48, 18.8], [-0.17, 4.46, 18.27], [-0.74, 1.5, 29.51], [-2.53, 3.01, 29.1], [-0.08, 3.01, 29.13], [-7.63, 0.0, 27.46], [-0.82, 1.5, 27.11], [-7.04, -1.5, 26.77], [-1.56, 3.0, 25.39], [-7.77, 0.0, 25.04], [-1.0, 1.5, 24.69], [-8.53, -1.5, 23.3], [-1.76, 3.0, 22.95], [-7.97, -0.0, 22.6], [-2.45, 1.49, 21.19], [-0.02, 1.49, 20.89], [-1.88, 3.0, 20.49], [-0.76, 3.0, 18.96], [-2.62, 1.47, 18.82], [-0.12, 1.5, 18.56]], "largest_force_eV_per_A": 0.039}, "run_times": ["structure search with the learned potential PET-MAD and D3 (102 atoms): 94 s on 16 vCPUs (Intel Xeon).", "r²SCAN+rVV10 relaxation of a slab in our DFT code, 3 runs (30 to 102 atoms): 26 to 132 s each on 16 vCPUs (AMD EPYC).", "r²SCAN+rVV10 single point of a slab in our DFT code, 3 runs (30 to 102 atoms): 18 to 157 s each on 16 vCPUs (AMD EPYC)."]}